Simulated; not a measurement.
{"formula": "CdCN3H6I3", "space_group": "Cc", "property": "band gap under pressure", "method": {"name": "r²SCAN+rVV10, from cells of slightly less and more volume with the shape and atoms relaxed, at 0 K", "program": "dft", "known_error": "In our tests of r²SCAN on nine mostly stiff crystals without moments, the gap's dE/d ln V was on average 1.0 eV from the measured one and its dE/dP 7 meV per GPa, though a soft crystal's error per GPa can be many times that."}, "notes": ["Its molecules, chains or layers are only weakly bound to one another, so the modulus, and any slope per GPa, is rough.", "The slopes leave out spin–orbit coupling, which can change them.", "The remaining notes are on the crystal's structure and ground state.", "The gap in r²SCAN+rVV10 is typically 20 to 30% too narrow, by our tests.", "With spin–orbit coupling a gap in r²SCAN+rVV10 is usually too narrow, so it needn't be nearer the real one than the gap without."], "caution": "Some of these results are doubtful; see the notes after them.", "values": {"gap_slope_with_pressure_meV_per_GPa": null, "gap_slope_with_log_volume_eV": null, "least_direct_gap_slope_with_log_volume_eV": 0.05, "hydrostatic_bulk_modulus_GPa": 11.1}, "structure": {"cell": {"a": 8.247, "b": 16.188, "c": 8.092, "beta": 106.2}, "sites": [["Cd", "4a", 0, 0.0463, 0], ["C", "4a", 0.0376, 0.3182, 0.5825], ["N", "4a", 0.0177, 0.355, 0.431], ["N", "4a", 0.0175, 0.3611, 0.7153], ["N", "4a", 0.082, 0.2391, 0.6022], ["H", "4a", 0.0162, 0.331, 0.8244], ["H", "4a", 0.0224, 0.3215, 0.327], ["H", "4a", 0.0939, 0.2109, 0.7161], ["H", "4a", 0.11, 0.2065, 0.5075], ["H", "4a", 0.4624, 0.0825, 0.1946], ["H", "4a", 0.4701, 0.0871, 0.9118], ["I", "4a", 0.0559, 0.2121, 0.0782], ["I", "4a", 0.2828, 0.0477, 0.5056], ["I", "4a", 0.295, 0.4504, 0.1498]], "relaxed_in": "r²SCAN+rVV10", "starting_structure": "a calculated one from the Materials Project"}, "ground_state": {"method": "r²SCAN+rVV10", "program": "dft", "energy_above_hull_meV_per_atom": 14, "band_gap_eV": 3.24, "band_gap_with_spin_orbit_eV": 3.0, "magnetic_order": "none"}, "notes_on_the_results": {"notes": ["With 2% less and more volume (steps of 0.02 in ln V), and the shape and atoms relaxed, the pressure changes by +0.24 and −0.21 GPa, which is a bulk modulus of 11.1 GPa. Each 1% of volume changes a by 0.47%, b by 0.17% and c by 0.27%, and the angles too.", "The r²SCAN+rVV10 gap changes by +1 meV when squeezed and by −14 meV when stretched. Those make no single slope, as the top of the valence bands moves to another k-point when squeezed. The squeezed side alone gives a dE/d ln V of −0.06 eV and the stretched side −0.69, and neither counts as a result.", "The least direct gap changes by −2 meV when squeezed and by 0 meV when stretched, so its dE/d ln V is 0.05 eV and its dE/dP is −4.7 meV per GPa. The two sides differ, so that slope is rough.", "A slope of under 1 eV in the volume is within the method's error, so even its sign is unsure."]}, "run_times": {"this_property": ["r²SCAN+rVV10 relaxation in a fixed cell, 9 runs (28 atoms, 80 k-points): from 21 s (3 steps) to 69 s (8 steps) on 16 vCPUs (AMD EPYC), summing to 6.6 min.", "r²SCAN+rVV10 single point with band energies, 3 runs (28 atoms, 3×3×3 k-mesh, bands at 30 k-points): 15 to 16 s each on 16 vCPUs (AMD EPYC), summing to 47 s.", "Together these used 2.0 vCPU-hours."]}}